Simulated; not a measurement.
{"formula": "YBiCu2O2S2", "space_group": "P4mm", "property": "surface energy and band edges", "of": {"face": "(0 0 1)", "terminations": ["S, with 2 Cu at 1.39 Å beneath it as cut", "Bi, with 2 O at 1.22 Å beneath it as cut"]}, "method": {"name": "r²SCAN on a slab", "program": "dft"}, "notes": ["The cut breaks only long contacts, 27.3 Bi–S (3.23 Å) per nm², for the two new faces together.", "The slab's two sides differ, so its energy and stress are their means, and any pair of numbers is in the order of the terminations.", "The slab is bare and stoichiometric. A learned potential (PET-OMat) chose its cut.", "The values leave out spin–orbit coupling.", "The remaining notes are on the crystal's structure and ground state.", "r²SCAN binds monovalent Cu in oxides too weakly against divalent Cu and the metal, by about 0.1 eV for each Cu atom in our test against measurement. So it makes Cu₂O unstable against CuO and Cu, though the real one is stable.", "r²SCAN puts Cu's and Ag's filled d levels too high, so such a compound's gap is typically 0.6 to 1.1 eV too narrow, and can close.", "With spin–orbit coupling a gap in r²SCAN is usually too narrow, so it needn't be nearer the real one than the gap without."], "caution": "Some of these results are doubtful; see the notes after them.", "values": {"mean_surface_energy_J_per_m2": null, "ionisation_energy_eV": null, "electron_affinity_eV": null}, "structure": {"cell": {"a": 3.826, "c": 8.506}, "sites": [["Y", "1a", 0, 0, 0], ["Bi", "1b", 0.5, 0.5, 0.285], ["Cu", "2c", 0.5, 0, 0.6555], ["O", "2c", 0.5, 0, 0.1411], ["S", "1a", 0, 0, 0.4923], ["S", "1b", 0.5, 0.5, 0.8301]], "relaxed_in": "r²SCAN", "starting_structure": "a calculated one from the Open Quantum Materials Database", "slab": {"atoms": 48, "thickness_A": 25.5, "surface_cell": {"a": 5.41, "b": 5.41, "gamma": 90.0}}}, "ground_state": {"method": "r²SCAN", "program": "dft", "energy_above_hull_meV_per_atom": 25, "magnetic_order": "none"}, "notes_on_the_results": {"notes": ["As cut, the slab has an electric field inside, from a polar cut or from charge that passes between its sides, and it wasn't relaxed. Another termination of this face needn't have one. Such a field tilts a slab's levels, and makes its energy depend on its thickness. So its figures are unreliable, and none is given as a value."], "on_the_method": {"known_error": "None applies, since it gives no value."}}, "run_times": {"this_property": ["The learned potential PET-OMat, first guess at the structure, which DFT may not use (8 atoms): 11 s on 4 vCPUs (AMD EPYC).", "The learned potential PET-OMat, screening and relaxations of candidate slabs, 5 runs (at most 128 atoms): from 33 s (1 face) to 6.3 min (13 faces) on 16 vCPUs, summing to 11 min.", "r²SCAN single point, 24 runs: from 19 s (16 atoms, 800 k-points) to 8.5 min (64 atoms, 60 k-points, cell with vacuum) on 16 vCPUs (Intel Xeon), summing to 47 min.", "r²SCAN single point, 16 runs: from 11 s (8 atoms, 126 k-points) to 2.3 min (8 atoms, 1,725 k-points) on 4 vCPUs (Intel Xeon), summing to 13 min.", "r²SCAN relaxation in a fixed cell, 9 runs (cell with vacuum): from 13 s (24 atoms, 10 k-points, 5 steps) to 11 min (128 atoms, 6 k-points, 12 steps) on 16 vCPUs (Intel Xeon), summing to 23 min.", "r²SCAN single point with band energies, 4 runs (cell with vacuum): from 1.9 min (40 atoms, 32 k-points, bands at 26 k-points) to 9.6 min (128 atoms, 8 k-points, bands at 14 k-points) on 16 vCPUs (Intel Xeon), summing to 21 min.", "r²SCAN single point with band energies, 2 runs (8 atoms, bands at 1 k-point): 10 s (128 k-points) and 10 s (64 k-points) on 4 vCPUs (Intel Xeon).", "HSE06 single point with band energies (8 atoms, 128 k-points, bands at 1 k-point): 19 s on 16 vCPUs (AMD EPYC).", "HSE06 single point, 3 runs (cell with vacuum): from 58 s (24 atoms, 10 k-points) to 9.7 min (40 atoms, 12 k-points) on 16 vCPUs (Intel Xeon), summing to 12 min.", "Together these used 31 vCPU-hours.", "These runs were for 8 cuts of its faces together."]}}